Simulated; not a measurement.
{"material": "Ni(001) on SnO₂(101) (rutile structure)", "family": "metal films on oxides and halides", "design": {"metal": "Ni(001)", "substrate": "SnO2(101)"}, "interface": "Ni(001) on SnO₂(101) (rutile structure)", "metal_structure": "fcc", "model": "A clean film on a clean face, at 0 K. It is strained to a common cell with at least six of its atoms to a layer, and never to a smaller one or a multiple of that, even where the two lattices match, so it usually meets the face at many different sites. The work of adhesion is the work to part them, or twice the metal's surface energy if that is less. The contact angle follows from it by the Young–Dupré equation.", "method": "r²SCAN+rVV10 with PAW at 450 eV, in the DFT code. The learned potential PET-MAD searched for the face's reconstruction and the film's placing, and DFT relaxed the lowest that it found, with the ceramic's lower half held and the film's outer layers rigid. There is no dipole correction. Each material's crystal and surface energy, and an insulator's band edges, were calculated once beforehand, and aren't among this design's timed runs.", "check_against_measurements": {"summary": "The work of adhesion was compared with published wetting, mostly read at second hand (Harding 1970, Ogino 1973, Li 1992, Gladkikh 2015, and others). Nearly all is of liquid drops, whose works were divided by 0.78, the median ratio of the liquids' measured tensions to the calculated surface energies. On 46 pairs, changes were 0.73 J/m² off, against 0.84 for predicting none, but changes of substrate alone were no better than predicting none, and Fe, Co and Ni on silica came out about 1 J/m² too low. So the least change is supported only for a change of metal. A single contact angle, fitted to all pairs, does better, at 0.60. Pairs that reacted in the laboratory were left out, though some are allowed here, such as Ti on MgO. The angle was not scored, and the height and the barrier are unchecked. Three pairs that were found later, on Y₂O₃ and BaTiO₃, were missed by 0.4 to 0.6 J/m², and leave those figures nearly as they are. Only 16 of the listed crystals were compared, so the rest are unchecked, as are films of Sb, Bi and compounds.", "properties": {"work of adhesion": {"bar": "missed, with an error in a change of 0.73 J/m² where at most 0.45 was allowed, and 73% of signs right where 80% were needed", "least_change_taken_as_resolved": "0.8 J/m²"}}, "failed": {"a work of adhesion's change between two substrates": "an error in a change of 0.68 J/m², against a bar of 0.45 and 0.60 for predicting no change"}}, "warnings": ["A barrier below about 1 eV may be no barrier at all, since r²SCAN's Fermi level stops near its own conduction edge, which lies up to 0.8 eV below HSE06's.", "The pair was screened for reactions by a potential with no spin, which can miss this metal's."], "caution": "Some of these results are doubtful; see the notes after them.", "work_of_adhesion_J_per_m2": 2.49, "work_to_part_J_per_m2": 2.49, "work_to_part_before_sides_relax_J_per_m2": 3.43, "work_to_part_by_PET_MAD_J_per_m2": 2.01, "given_back_as_sides_relax_J_per_m2": {"film": 0.13, "ceramic": 0.81}, "contact_angle_degrees": 98, "metal_surface_energy_J_per_m2": 2.91, "ceramic_surface_energy_mean_of_both_faces_J_per_m2": 1.94, "first_layer_above_highest_ceramic_atom_angstrom": 1.37, "first_layer_to_nearest_ceramic_atom": {"Ni–O": {"least_angstrom": 1.89, "mean_angstrom": 2.11, "film_atoms": 14, "film_atoms_near_the_least": 12, "near_means_within_angstrom": 0.35}, "Ni–Sn": {"least_angstrom": 2.5, "mean_angstrom": 2.86, "film_atoms": 14, "film_atoms_near_the_least": 8, "near_means_within_angstrom": 0.35}}, "in_the_top_angstrom_of_a_cell_of_the_bare_face": "2 O and 2 Sn", "area_angstrom2": 81.5, "film_principal_strains": [0.0006, -0.0319], "angle_as_laid_between_film_shortest_in_plane_bond_and_face_shortest_repeat_degrees": 0.0, "k_mesh": [5, 2, 1], "electron_barrier_with_HSE06_edges_eV": -0.06, "ceramic_HSE06_gap_on_its_mesh_eV": 2.92, "barrier_range_over_the_middle_atoms_eV": 0.46, "barrier_definition": "The bulk's HSE06 conduction edge, lined up on the electrostatic potential at the slab's middle atoms, less the slab's r²SCAN+rVV10 Fermi level. The range is the span of those atoms' line-ups. That span is between single sites of a thin, relaxed slab, and isn't the mean's error. In 173 test designs the innermost atoms alone moved the mean by at most about 0.25 eV.", "bulk_HSE06_and_r2SCAN_edges_seconds_on_16_CPUs": 33, "structure_relaxed_by_PET_MAD": {"cell_angstrom": [[0.0, 4.746, 0.0], [-17.168, 0.0, 0.0], [0.0, 0.0, 27.5]], "elements": ["O", "O", "O", "O", "O", "O", "Sn", "Sn", "Sn", "Sn", "Sn", "Sn", "O", "O", "O", "O", "O", "O", "O", "O", "O", "O", "O", "O", "Sn", "Sn", "Sn", "Sn", "Sn", "Sn", "O", "O", "O", "O", "O", "O", "O", "O", "O", "O", "O", "O", "Sn", "Sn", "Sn", "Sn", "Sn", "Sn", "O", "O", "O", "O", "O", "O", "O", "O", "O", "O", "O", "O", "Sn", "Sn", "Sn", "Sn", "Sn", "Sn", "O", "O", "O", "O", "O", "O", "Ni", "Ni", "Ni", "Ni", "Ni", "Ni", "Ni", "Ni", "Ni", "Ni", "Ni", "Ni", "Ni", "Ni", "Ni", "Ni", "Ni", "Ni", "Ni", "Ni", "Ni", "Ni", "Ni", "Ni", "Ni", "Ni", "Ni", "Ni", "Ni", "Ni", "Ni", "Ni", "Ni", "Ni", "Ni", "Ni", "Ni", "Ni", "Ni", "Ni", "Ni", "Ni", "Ni", "Ni", "Ni", "Ni", "Ni", "Ni", "Ni", "Ni", "Ni", "Ni", "Ni", "Ni", "Ni", "Ni"], "positions_angstrom": [[-4.739, 3.252, 5.5], [-10.462, 3.252, 5.5], [-16.184, 3.252, 5.5], [-1.878, 3.865, 5.5], [-7.601, 3.865, 5.5], [-13.323, 3.865, 5.5], [-0.64, 2.555, 6.372], [-6.362, 2.555, 6.372], [-12.085, 2.555, 6.372], [-3.501, 4.562, 6.372], [-9.223, 4.562, 6.372], [-14.946, 4.562, 6.372], [-2.35, 1.464, 7.063], [-8.072, 1.464, 7.063], [-13.795, 1.464, 7.063], [-5.211, 0.908, 7.063], [-10.933, 0.908, 7.063], [-16.656, 0.908, 7.063], [-0.832, 3.292, 8.25], [-6.555, 3.292, 8.25], [-12.278, 3.292, 8.25], [-3.694, 3.826, 8.251], [-9.416, 3.826, 8.251], [-15.139, 3.826, 8.251], [-2.504, 2.327, 8.975], [-8.227, 2.327, 8.975], [-13.949, 2.327, 8.975], [-5.366, 0.045, 8.975], [-11.088, 0.045, 8.975], [-16.811, 0.045, 8.975], [-1.295, 0.922, 9.797], [-7.017, 0.922, 9.797], [-12.74, 0.922, 9.797], [-4.156, 1.451, 9.797], [-9.879, 1.451, 9.797], [-15.601, 1.451, 9.797], [-5.48, 3.862, 10.866], [-11.179, 3.878, 10.861], [-16.912, 3.855, 10.85], [-2.612, 3.267, 10.848], [-8.326, 3.246, 10.876], [-14.045, 3.241, 10.856], [-4.288, 2.369, 11.626], [-10.021, 2.367, 11.638], [-15.738, 2.37, 11.639], [-1.414, 4.749, 11.63], [-7.166, 4.751, 11.661], [-12.899, 4.758, 11.603], [-0.209, 1.449, 12.513], [-5.934, 1.449, 12.528], [-11.71, 1.495, 12.427], [-3.058, 0.926, 12.495], [-8.824, 0.906, 12.572], [-14.569, 0.883, 12.451], [-4.402, 3.31, 13.474], [-10.142, 3.191, 13.537], [-15.833, 3.308, 13.5], [-1.544, 3.776, 13.466], [-7.276, 3.846, 13.536], [-12.918, 3.983, 13.494], [-0.318, 2.422, 14.339], [-6.046, 2.448, 14.326], [-11.926, 2.413, 14.237], [-3.177, -0.063, 14.297], [-9.018, -0.099, 14.384], [-14.64, 0.001, 14.335], [-1.839, 1.253, 15.202], [-7.542, 1.4, 15.454], [-13.744, 1.793, 14.916], [-4.645, 1.069, 15.223], [-10.985, 0.851, 15.272], [-16.334, 0.87, 15.219], [-16.545, 4.446, 16.688], [-14.057, 4.453, 16.805], [-11.621, 4.446, 16.642], [-9.164, 4.406, 16.83], [-6.828, 4.717, 16.663], [-4.368, 4.537, 16.668], [-19.007, 4.637, 16.652], [-16.341, 6.866, 16.706], [-13.873, 6.862, 16.72], [-11.363, 6.857, 16.714], [-8.948, 6.826, 16.72], [-6.554, 7.152, 16.798], [-4.15, 6.959, 16.714], [-18.856, 7.062, 16.733], [-17.681, 5.731, 18.49], [-15.218, 5.686, 18.505], [-12.749, 5.689, 18.496], [-10.308, 5.667, 18.52], [-7.865, 5.743, 18.554], [-5.424, 5.768, 18.507], [-2.974, 5.76, 18.494], [-17.68, 3.365, 18.473], [-15.23, 3.304, 18.493], [-12.723, 3.316, 18.465], [-10.312, 3.285, 18.51], [-7.865, 3.376, 18.543], [-5.414, 3.413, 18.508], [-2.982, 3.402, 18.446], [-16.447, 4.535, 20.267], [-13.994, 4.535, 20.267], [-11.542, 4.535, 20.267], [-9.089, 4.535, 20.267], [-6.637, 4.535, 20.267], [-4.184, 4.535, 20.267], [-18.899, 4.535, 20.267], [-16.447, 6.908, 20.267], [-13.994, 6.908, 20.267], [-11.542, 6.908, 20.267], [-9.089, 6.908, 20.267], [-6.637, 6.908, 20.267], [-4.184, 6.908, 20.267], [-18.899, 6.908, 20.267], [-17.673, 5.722, 22.0], [-15.22, 5.722, 22.0], [-12.768, 5.722, 22.0], [-10.315, 5.722, 22.0], [-7.863, 5.722, 22.0], [-5.41, 5.722, 22.0], [-2.958, 5.722, 22.0], [-17.673, 3.349, 22.0], [-15.22, 3.349, 22.0], [-12.768, 3.349, 22.0], [-10.315, 3.349, 22.0], [-7.863, 3.349, 22.0], [-5.41, 3.349, 22.0], [-2.958, 3.349, 22.0]]}, "structure_relaxed_by_DFT": {"cell_angstrom": [[0.0, 4.746, 0.0], [-17.168, 0.0, 0.0], [0.0, 0.0, 27.5]], "elements": ["O", "O", "O", "O", "O", "O", "Sn", "Sn", "Sn", "Sn", "Sn", "Sn", "O", "O", "O", "O", "O", "O", "O", "O", "O", "O", "O", "O", "Sn", "Sn", "Sn", "Sn", "Sn", "Sn", "O", "O", "O", "O", "O", "O", "O", "O", "O", "O", "O", "O", "Sn", "Sn", "Sn", "Sn", "Sn", "Sn", "O", "O", "O", "O", "O", "O", "O", "O", "O", "O", "O", "O", "Sn", "Sn", "Sn", "Sn", "Sn", "Sn", "O", "O", "O", "O", "O", "O", "Ni", "Ni", "Ni", "Ni", "Ni", "Ni", "Ni", "Ni", "Ni", "Ni", "Ni", "Ni", "Ni", "Ni", "Ni", "Ni", "Ni", "Ni", "Ni", "Ni", "Ni", "Ni", "Ni", "Ni", "Ni", "Ni", "Ni", "Ni", "Ni", "Ni", "Ni", "Ni", "Ni", "Ni", "Ni", "Ni", "Ni", "Ni", "Ni", "Ni", "Ni", "Ni", "Ni", "Ni", "Ni", "Ni", "Ni", "Ni", "Ni", "Ni", "Ni", "Ni", "Ni", "Ni", "Ni", "Ni"], "positions_angstrom": [[-4.739, 3.252, 5.5], [-10.462, 3.252, 5.5], [-16.184, 3.252, 5.5], [-1.878, 3.865, 5.5], [-7.601, 3.865, 5.5], [-13.323, 3.865, 5.5], [-0.64, 2.555, 6.372], [-6.362, 2.555, 6.372], [-12.085, 2.555, 6.372], [-3.501, 4.562, 6.372], [-9.223, 4.562, 6.372], [-14.946, 4.562, 6.372], [-2.35, 1.464, 7.063], [-8.072, 1.464, 7.063], [-13.795, 1.464, 7.063], [-5.211, 0.908, 7.063], [-10.933, 0.908, 7.063], [-16.656, 0.908, 7.063], [-0.832, 3.292, 8.25], [-6.555, 3.292, 8.25], [-12.278, 3.292, 8.25], [-3.694, 3.826, 8.251], [-9.416, 3.826, 8.251], [-15.139, 3.826, 8.251], [-2.504, 2.327, 8.975], [-8.227, 2.327, 8.975], [-13.949, 2.327, 8.975], [-5.366, 0.045, 8.975], [-11.088, 0.045, 8.975], [-16.811, 0.045, 8.975], [-1.295, 0.922, 9.797], [-7.017, 0.922, 9.797], [-12.74, 0.922, 9.797], [-4.156, 1.451, 9.797], [-9.879, 1.451, 9.797], [-15.601, 1.451, 9.797], [-5.48, 3.851, 10.846], [-11.184, 3.864, 10.839], [-16.912, 3.842, 10.829], [-2.612, 3.275, 10.829], [-8.327, 3.26, 10.854], [-14.045, 3.248, 10.841], [-4.28, 2.373, 11.627], [-10.006, 2.372, 11.642], [-15.729, 2.37, 11.643], [-1.406, 4.742, 11.63], [-7.158, 4.746, 11.666], [-12.892, 4.751, 11.608], [-0.213, 1.447, 12.487], [-5.922, 1.439, 12.51], [-11.704, 1.488, 12.402], [-3.056, 0.926, 12.472], [-8.814, 0.914, 12.565], [-14.569, 0.879, 12.434], [-4.402, 3.32, 13.456], [-10.166, 3.245, 13.498], [-15.846, 3.315, 13.477], [-1.555, 3.761, 13.444], [-7.277, 3.809, 13.506], [-12.932, 3.968, 13.49], [-0.328, 2.413, 14.321], [-6.029, 2.433, 14.316], [-11.921, 2.403, 14.211], [-3.173, -0.054, 14.283], [-8.993, -0.099, 14.396], [-14.654, -0.005, 14.34], [-1.841, 1.252, 15.166], [-7.517, 1.374, 15.372], [-13.692, 1.727, 14.91], [-4.654, 1.038, 15.188], [-10.884, 0.972, 15.265], [-16.326, 0.916, 15.177], [-16.438, 4.45, 16.687], [-13.984, 4.502, 16.858], [-11.535, 4.485, 16.661], [-9.108, 4.379, 16.877], [-6.744, 4.695, 16.694], [-4.276, 4.534, 16.713], [-18.945, 4.634, 16.68], [-16.387, 6.901, 16.729], [-13.898, 6.925, 16.737], [-11.425, 6.918, 16.776], [-8.986, 6.796, 16.705], [-6.593, 7.138, 16.809], [-4.202, 6.979, 16.723], [-18.887, 7.082, 16.745], [-17.666, 5.748, 18.495], [-15.209, 5.715, 18.509], [-12.743, 5.719, 18.511], [-10.293, 5.685, 18.528], [-7.854, 5.739, 18.546], [-5.406, 5.779, 18.519], [-2.956, 5.775, 18.492], [-17.662, 3.379, 18.501], [-15.208, 3.335, 18.517], [-12.712, 3.342, 18.511], [-10.291, 3.305, 18.55], [-7.852, 3.367, 18.574], [-5.408, 3.416, 18.533], [-2.962, 3.413, 18.489], [-16.433, 4.55, 20.3], [-13.981, 4.55, 20.3], [-11.528, 4.55, 20.3], [-9.076, 4.55, 20.3], [-6.623, 4.55, 20.3], [-4.171, 4.55, 20.3], [-18.886, 4.55, 20.3], [-16.433, 6.923, 20.3], [-13.981, 6.923, 20.3], [-11.528, 6.923, 20.3], [-9.076, 6.923, 20.3], [-6.623, 6.923, 20.3], [-4.171, 6.923, 20.3], [-18.886, 6.923, 20.3], [-17.66, 5.737, 22.033], [-15.207, 5.737, 22.033], [-12.755, 5.737, 22.033], [-10.302, 5.737, 22.033], [-7.85, 5.737, 22.033], [-5.397, 5.737, 22.033], [-2.944, 5.737, 22.033], [-17.66, 3.364, 22.033], [-15.207, 3.364, 22.033], [-12.755, 3.364, 22.033], [-10.302, 3.364, 22.033], [-7.85, 3.364, 22.033], [-5.397, 3.364, 22.033], [-2.944, 3.364, 22.033]]}, "notes_on_the_results": {"known_limit": "The size of a negative barrier is unsure. Such a value says only that this method finds no barrier, with r²SCAN+rVV10's Fermi level above even HSE06's bulk conduction edge. Electrons can then enter the ceramic and bend its bands over 1 to 3 nm, so the value depends on the depth at which it's read, which here is the middle of a thin slab. On TiO₂ and titanates, and less so on NaTaO₃ and WO₃, a negative value may come more from the line-up than from bending, as it depends on which atoms place the edge. Which atoms place the edge correctly wasn't established.", "warnings": ["The ceramic's top, from which the height is taken, is at its highest O, and 0.25 Å above the bare face's. Of the atoms in its outer 1 Å, 2 of 6 O have risen by 0.15 to 0.25 Å, 1 of 6 Sn has risen by 0.15 Å and 1 of 6 O has sunk by 0.21 Å. The rest have kept their heights within 0.1 Å."]}, "run_times": ["search of a film's placings with PET-MAD (128 atoms): 118 s on 16 vCPUs (AMD EPYC).", "r²SCAN+rVV10 relaxation of a slab (128 atoms): 1,072 s on 60 vCPUs (Intel Xeon).", "r²SCAN+rVV10 relaxation of a slab, 4 runs (56 to 72 atoms): 59 to 1,683 s each on 16 vCPUs (AMD EPYC).", "r²SCAN+rVV10 levels of a slab (128 atoms): 281 s on 60 vCPUs (Intel Xeon)."]}